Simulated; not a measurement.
{"formula": "NiHfTeO6", "space_group": "P-31c", "property": "band gap", "method": {"name": "HSE06, without phonons or spin–orbit coupling, but for the values that name the coupling", "program": "dft", "known_error": "In our tests on 44 magnetic insulators of 3d metals, HSE06 missed the measured gap, mostly an edge of absorption, by 0.7 eV on average, and was usually too wide."}, "notes": ["HSE06's band edges were sought on its k-mesh, at points where the ground state's bands lie at or near their edges, and where its own levels pointed to a narrower gap. So a place that symmetry doesn't fix is usually taken from those bands, and is only rough.", "Excitations within a partly filled d shell can absorb light far below this gap.", "That is with the moments along c, and is only an estimate, since a magnet's band edges may be other states in the two methods.", "Coordinates of k are in the reciprocal axes of the conventional cell.", "The remaining notes are on the crystal's structure and ground state.", "r²SCAN+U can choose the wrong magnetic order, or give one to a crystal that really has none."], "values": {"band_gap_eV": 4.25, "gap_type": "indirect", "valence_top_at": "near k = (0.51, −0.22, 0.26)", "conduction_bottom_at": "Γ", "least_direct_gap_eV": 4.47, "least_direct_gap_at": "Γ", "band_gap_with_spin_orbit_eV": 4.26, "sizes_of_the_largest_moments_within_atomic_spheres_μB": {"Ni": 1.77}}, "structure": {"cell": {"a": 5.247, "c": 8.796}, "sites": [["Ni", "2b", 0, 0, 0], ["Hf", "2c", "1/3", "2/3", 0.25], ["Te", "2d", "2/3", "1/3", 0.25], ["O", "12i", 0.0222, 0.3596, 0.6305]], "relaxed_in": "r²SCAN+U (U = 2.4 eV on Ni)", "starting_structure": "a calculated one from the Alexandria database"}, "ground_state": {"method": "r²SCAN+U", "program": "dft", "energy_above_hull_meV_per_atom": 129, "band_gap_eV": 3.14, "band_gap_with_spin_orbit_eV": 3.15, "magnetic_order": "antiferromagnetic"}, "notes_on_the_results": {"notes": ["The gap with spin–orbit coupling is HSE06's, plus the 0.01 eV that the coupling adds to the gap in r²SCAN+U on this structure."]}, "run_times": {"this_property": ["HSE06 single point with band energies (18 atoms, 24 k-points, bands at 3 k-points, spin-polarised): 49 s on 16 vCPUs (AMD EPYC)."]}}